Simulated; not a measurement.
{"formula": "SrAg6O4", "space_group": "Pnna", "property": "effective masses", "method": {"name": "r²SCAN without spin–orbit coupling or phonons, as the bare bands' conductivity masses, averaged over each edge's carriers at 300 K", "program": "The DFT code and BoltzTraP2 26.3.1"}, "notes": ["A carrier's mass is the harmonic mean over directions.", "The distance to the next band is the least at one k-point, among the states within 0.1 eV of the edge.", "Coordinates of k are in the reciprocal axes of the conventional cell.", "The remaining notes are on the crystal's structure and ground state.", "r²SCAN puts Cu's and Ag's filled d levels too high, so such a compound's gap is typically 0.8 to 1.5 eV too narrow, and can close."], "caution": "Some of these results are doubtful; see the notes after them.", "values": {"electron_mass_mₑ": 1.1, "electron_masses_by_direction_mₑ": {"along b": 0.8, "along a": 1.1, "along c": 1.9}, "electron_density_of_states_mass_mₑ": 1.2, "effective_density_of_conduction_states_at_300_K_per_cm3": 3.2e+19, "conduction_bottom_at": "Γ", "distance_to_the_next_conduction_band_eV": 0.4, "hole_mass_mₑ": 3.7, "hole_masses_by_direction_mₑ": {"along a": 3.0, "along b": 4.1, "along c": 4.5}, "hole_density_of_states_mass_mₑ": 4.1, "effective_density_of_valence_states_at_300_K_per_cm3": 2.1e+20, "valence_top_at": "near k = (0, 0, 0.31)", "distance_to_the_next_valence_band_eV": 0.0}, "structure": {"cell": {"a": 6.497, "b": 12.459, "c": 8.937}, "sites": [["Ag", "4a", 0, 0, 0], ["Ag", "4d", 0.0933, 0.25, 0.25], ["Ag", "8e", 0.076, 0.739, 0.4604], ["Ag", "8e", 0.2076, 0.1212, 0.7355], ["Sr", "4c", 0.25, 0, 0.382], ["O", "8e", 0.0457, 0.6199, 0.917], ["O", "8e", 0.0923, 0.6033, 0.3268]], "relaxed_in": "r²SCAN", "starting_structure": "a measured one from the Crystallography Open Database"}, "ground_state": {"method": "r²SCAN", "program": "dft", "energy_above_hull_meV_per_atom": 2, "magnetic_order": "none"}, "notes_on_the_results": {"notes": ["The gap of these bands, 1.17 eV, is well under HSE06's with spin–orbit coupling, 1.95, so their edges may be other states than the real ones, or have other shapes."], "on_the_method": {"known_error": "We have no test on bands as narrow as its holes', whose masses depend strongly on the functional, and whose real carriers often hop as small polarons."}}, "run_times": {"this_property": ["r²SCAN single point with band energies, 8 runs (44 atoms, 18 k-points): from 26 s (bands at 24 k-points) to 3.4 min (bands at 160 k-points) on 16 vCPUs, summing to 16 min.", "r²SCAN single point with band energies (44 atoms, 18 k-points, bands at 1 k-point): 26 s on 4 vCPUs (AMD EPYC).", "BoltzTraP2, band interpolation and Boltzmann transport (44 atoms, 12 bands, 415 irreducible k-points): 7 s on 4 vCPUs (Intel Xeon).", "Together these used 4.2 vCPU-hours."]}}